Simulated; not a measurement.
{"formula": "NbV2Si6", "space_group": "C222", "property": "optical response and colour of a metal", "method": {"name": "r²SCAN", "program": "dft", "known_error": "In our tests on 21 metals, its reflectance near 633 nm missed the measured one by 4 percentage points in the median, but by 19 to 28 in copper, TiN and AuAl₂, and in an earlier test by 38 in VN."}, "notes": ["The spectrum is that of independent particles, without local fields or spin–orbit coupling. The free electrons' damping isn't calculated, but taken as 0.1 eV. The transitions between bands are smeared by 0.1 eV, and their lifetimes, which would smooth peaks and dips, are left out.", "A reflectance is a flat surface's at normal incidence, and the colour is that of its mirror reflection in daylight. They and ε are means over polarisations. The film is free-standing and has that mean ε, and the sunlight is AM1.5G. The sphere is far smaller than the wavelength, and a value for a range is a mean over photon energy.", "The lowest plasmon is taken as the first energy at which ε₁ rises through zero with an ε₂ under 2, or under 5 if that zero is sharp. The strongest peak of energy loss can lie far higher. Over 8 eV ε₁ often grazes zero, so the plasmon can be many eV wide, and another zero could have counted. Its energy hasn't been tested against measurement."], "values": {"unscreened_plasma_energy_of_free_electrons_eV": 2.95, "least_unscreened_plasma_energy_over_polarisations_eV": 2.57, "polarisation_of_plasmon_and_onset": "along c", "lowest_plasmon_eV": 20.78, "interband_onset_eV": null, "reflectance_percent": {"450 nm": 47, "550 nm": 51, "633 nm": 51, "650 nm": 51}, "permittivity_at_633_nm": {"ε1": 17, "ε2": 24}, "interband_ε2": {"0.5 eV": 27, "0.75 eV": 16, "1 eV": 14, "1.25 eV": 14, "1.5 eV": 20, "2 eV": 23, "3 eV": 18, "5 eV": 24}, "colour_CIELAB": {"L*": 76, "a*": 0, "b*": 3, "C*": 3}, "sunlight_absorbed_by_an_opaque_piece_percent": 51, "daylight_through_a_10_nm_film_percent": 19, "width_of_hyperbolic_range_eV": 0.0, "absorption_of_a_small_sphere_in_water_um2_per_um3": {"400 to 700 nm": 8.2, "700 to 1350 nm": 2.9}, "mean_interband_ε2_from_800_to_2500_nm": 16}, "structure": {"cell": {"a": 4.655, "b": 7.988, "c": 6.412}, "sites": [["Nb", "2a", 0, 0, 0], ["V", "4k", 0.25, 0.25, 0.6679], ["Si", "4g", 0, 0.3382, 0], ["Si", "8l", 0.2377, 0.4164, 0.3397]], "relaxed_in": "r²SCAN", "starting_structure": "a calculated one from the Alexandria database"}, "ground_state": {"method": "r²SCAN", "program": "dft", "energy_above_hull_meV_per_atom": 28, "magnetic_order": "none"}, "notes_on_the_results": {"notes": ["The free electrons' plasma energy is 2.95 eV (2.6 along a, 2.6 along b and 3.6 along c). The plasmon is given for light polarised along c, where the crystal conducts best. That polarisation's ε₁ first rises through zero at 0.69 eV, but with an ε₂ of 15 that is too damped to count as a plasmon. The lowest zero that is sharp, or has little loss, is the plasmon at 20.78 eV.", "Up to 8 eV, the mean ε₂ of the transitions between bands has local peaks of 23 at 2.0 eV and 24 at 5.0 eV. For light polarised along c, the ε₂ of the transitions between bands is already over 1 at 0.3 eV, the lowest energy that is looked at, so no onset is given. A clear window, in which it stays under 1 just above the plasmon, is looked for only where the plasmon lies under 5 eV.", "At 633 nm, depending on the polarisation, it reflects 50% along a, 55% along b and 48% along c, a contrast of 7 points.", "The absorption of a small sphere of it in water has no strong, clear peak between 0.5 and 5 eV, but rises to 21 μm² per μm³ by 5 eV. The sphere's plasmon needs ε₁ near −3.5 and a small ε₂.", "From 4.93 eV to 5.18 eV, ε₁ is negative for one polarisation and positive for another, and that is the widest of several such stretches. But to count as hyperbolic it has to be larger in size than ε₂ in both, and no such range is 0.05 eV wide. Within that stretch it comes nearest at 5.09 eV, where ε is 1.1 + 23i along a, 1.7 + 27i along b and −1.4 + 22i along c."]}, "run_times": {"this_property": ["r²SCAN single point with independent-particle optics (9 atoms, 480 k-points, 240-point k-mesh for the optics, 85 bands, k·p interpolation between the k-points): 61 s on 4 vCPUs (AMD EPYC)."]}}